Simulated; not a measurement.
{"formula": "NaAgC2", "space_group": "P4/mmm", "property": "spin–orbit splittings at the band edges", "method": {"name": "r²SCAN with spin–orbit coupling", "program": "dft", "known_error": "In our tests on 11 semiconductors with no atom heavier than tellurium, r²SCAN's split-off energies were typically 5% under the measured ones (in Carrier and Wei, arXiv:cond-mat/0403409), while its gaps are usually too narrow, and its spin splittings have had only one test against measurement (Sakano et al., arXiv:1205.3005)."}, "notes": ["The bands, and so the gap, were made self-consistent with spin–orbit coupling, with no atom moved.", "The crystal has an inversion, which with time reversal keeps every level twofold, so no band's spins are split.", "The remaining notes are on the crystal's structure and ground state.", "In an intermetallic compound, boride, carbide or silicide of a transition metal, the gap in r²SCAN can be too wide as well as too narrow."], "structure": {"cell": {"a": 3.72, "c": 5.311}, "sites": [["Na", "1a", 0, 0, 0], ["Ag", "1d", 0.5, 0.5, 0.5], ["C", "2h", 0.5, 0.5, 0.1166]], "relaxed_in": "r²SCAN", "starting_structure": "a calculated one from the Materials Cloud three-dimensional crystals database, as copied in the data set Massive Atomic Diversity"}, "values": {"r²SCAN_gap_without_the_coupling_eV": 1.2, "r²SCAN_gap_with_the_coupling_eV": 1.19, "valence_top_at": "M", "conduction_bottom_at": "R", "valence_spin_splitting_meV": 0, "valence_spin_splitting_coefficient_α_eV_Å": 0, "conduction_spin_splitting_meV": 0, "conduction_spin_splitting_coefficient_α_eV_Å": 0}, "ground_state": {"method": "r²SCAN", "program": "dft", "energy_above_hull_meV_per_atom": 396, "magnetic_order": "none"}, "notes_on_the_results": {"notes": ["Without the coupling, neither edge is a threefold level that lies clear of the other bands, so no split-off energy is given."]}, "run_times": {"this_property": ["r²SCAN+SOC single point with band energies (4 atoms, 108 k-points, with a search for the band edges over many further k-points): 6 s on 4 vCPUs (AMD EPYC)."]}}